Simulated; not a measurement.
{"reaction": "IrCp(C2H4)2 → Ir(C2H4)2 + Cp", "what": "Loss of Cp from (cyclopentadienyl)bis(ethylene)iridium as a radical, in the gas", "ligands": {"Cp": "cyclopentadienyl", "C2H4": "ethylene"}, "about": "Each species is calculated as one uncharged molecule in vacuum, in its lowest form found, whatever its form in a real solid, liquid or vapour. Molecules are chosen to fill series, and some have never been made.", "series": ["Loss of Cp from MCp(C2H4)2 as a radical, in the gas", "Loss of X from Ir(C2H4)2X as a radical, in the gas"], "method": {"program": "The DFT code, in Gaussian basis sets, with all electrons and scalar relativity (X2C).", "structures": "Shapes, conformers and spins were searched with the learned potential OrbMol-v2. The lowest few of each spin were then relaxed in PBE0-D3(BJ), which also gave the harmonic vibrations. That used x2c-TZVPPall on C and H, and the energies' basis on other atoms.", "energies": "Single points on those structures, each with a search for lower electronic states, in x2c-TZVPPall (quadruple zeta from K on) with added diffuse functions, and with no counterpoise correction. Open shells are unrestricted, and so is a singlet where that lowers it. Each species has the spin that is lowest in ωB97M-V, which is the main method. ωB97M(2) is a double hybrid. Its second-order term can fail badly for a partly filled d shell, above all in the first row.", "CCSD(T)": "On restricted Hartree–Fock orbitals, in x2c-TZVPPall, plus MP2's change on going to x2c-QZVPPall with added diffuse functions. Hf to Hg instead have cc-pwCVTZ-PP and cc-pwCVQZ-PP, with core potentials. The valence is correlated, with any shells just under it, and the rest is frozen. It isn't extrapolated to a complete basis.", "thermal_terms": "An ideal gas at 1 bar, of rigid rotors with PBE0-D3(BJ)'s unscaled harmonic vibrations. The entropy of modes under about 100 cm⁻¹ is damped by Grimme's formula. Only one conformer counts, so entropies and free energies of floppy molecules are rough. All the methods share these terms, and the spin–orbit shift.", "charges_and_bond_orders": "Intrinsic charges and spin populations come from the DFT code's own form of intrinsic atomic orbitals, and bond orders are Wiberg–Mayer indices in similar orbitals.", "spin_orbit_coupling": "Its shift is that of self-consistent two-component PBE0, in a triple-zeta basis with spin–orbit core potentials on heavy atoms. A light degenerate radical has its first-order lowering instead, and a free F, Cl or Br atom has its hydride's shift plus that lowering (an atom's from the DFT code's built-in PBE atom)."}, "check_against_measurements": "This reaction counts as unchecked, as the check had too few cases like it. On 30 measured transition metals' bond enthalpies (nearly all to F, Cl or methyl, and none of them to Zr or Hf), ωB97M-V is off by a mean of 18 kJ/mol (4.8%), and passes the marks that were set beforehand.", "check_of_the_search": "Of 139 random reactions that were searched again, with 2.5 times the effort and other random starts, 0 of 263 species and 2 of 32 saddles came out over 4 kJ/mol lower. The largest fall in a barrier was 41 kJ/mol (13%). The reaction enthalpies moved by a mean of 0.1 kJ/mol (0.04%). That leaves out 1 whose repeat hadn't ended.", "doubts": ["Some of these results are doubtful; see the notes after them."], "products_less_reactants": {"enthalpy_at_298_K_kJ_per_mol": {"ωB97M-V": 352.7, "PBE0-D3(BJ)": 353.3, "r²SCAN-D4": 336.0, "ωB97M(2)": 399.8, "CCSD(T)": 371.5}, "agreement": "The 5 values agree on its sign. They span 64 kJ/mol, or 18% of ωB97M-V's.", "its_parts_kJ_per_mol": {"ωB97M-V electronic energy": 396.3, "spin–orbit shift": -25.5, "PBE0-D3(BJ) zero-point energy": -23.8, "heating to 298 K": 5.7}, "PBE0-D3(BJ)_entropy_at_298_K_J_per_mol_K": 203, "ωB97M-V_Gibbs_energy_at_1_bar_kJ_per_mol": {"298 K": 292, "500 K": 251, "700 K": 209}, "D3(BJ)_dispersion's_part_of_PBE0's_value_kJ_per_mol": 25.3}, "the_broken_bond_in_PBE0-D3(BJ)": {"ligand": "Cp", "binds": "by 5 of its 5 possible donor atoms", "distances_Å": {"Ir–C": [2.18, 2.222, 2.247, 2.249, 2.259]}, "sum_of_those_bonds'_orders": 1.27, "ligand's_intrinsic_charge_e": -0.34, "ligand's_Bader_charge_e": -0.21, "electronic_energy_to_part_the_unrelaxed_fragments_kJ_per_mol": 530, "their_relaxation_afterwards_kJ_per_mol": {"the rest": -117, "the ligand": -16}}, "ceilings_on_the_rate": {"method": "A rough ceiling, as no path was searched: the equilibrium constant, times the rate at which the two products would rejoin if every collision of hard spheres 5 Å across did so, and at most kT/h. A barrier to rejoining, a change of spin or the need to line up makes the real rate lower, perhaps by powers of ten. It's the forward rate alone, in the high-pressure limit, so a small molecule at a reactor's pressure can be far slower, and a surface far faster. The rates aren't checked against measurements, and an error of 10 kJ/mol changes one 8-fold at 300 °C. The methods share their entropies, whose error can be tenfold too, and isn't in the spread.", "200 °C": {"log10_of_the_rate_per_s": {"PBE0-D3(BJ)": -18.6, "r²SCAN-D4": -16.7, "ωB97M(2)": -23.7, "CCSD(T)": -20.6}, "in_ωB97M-V": {"set_by": "the products' parting", "ΔH_kJ_per_mol": 353, "log10_of_the_prefactor_of_exp(−ΔH/RT)_per_s": 20.4}}, "300 °C": {"log10_of_the_rate_per_s": {"r²SCAN-D4": -10.2, "ωB97M(2)": -16.1, "CCSD(T)": -13.5}, "spread_across_methods_in_powers_of_ten": 5.8, "in_ωB97M-V": {"set_by": "the products' parting", "ΔH_kJ_per_mol": 353, "log10_of_the_prefactor_of_exp(−ΔH/RT)_per_s": 20.4}}, "400 °C": {"log10_of_the_rate_per_s": {"PBE0-D3(BJ)": -7.1, "r²SCAN-D4": -5.7, "ωB97M(2)": -10.7, "CCSD(T)": -8.5}, "spread_across_methods_in_powers_of_ten": 5.0, "in_ωB97M-V": {"set_by": "the products' parting", "ΔH_kJ_per_mol": 352, "log10_of_the_prefactor_of_exp(−ΔH/RT)_per_s": 20.3}}}, "species": [{"species": "IrCp(C2H4)2", "name": "(cyclopentadienyl)bis(ethylene)iridium", "formula": "C9H13Ir", "spin": "singlet", "spins_tried": ["singlet", "triplet"], "starts_relaxed": {"by the learned potential": 38, "by DFT, until clearly higher": 3}, "in_PBE0-D3(BJ)": {"bonds_to_the_centre": [{"ligand": "Cp", "count": 1, "binds": "by 5 of its 5 possible donor atoms", "distances_Å": {"Ir–C": [2.18, 2.222, 2.247, 2.249, 2.259]}, "sum_of_those_bonds'_orders": 1.27, "ligand's_intrinsic_charge_e": -0.34}, {"ligand": "C2H4", "count": 1, "binds": "by 2 of its 2 possible donor atoms", "distances_Å": {"Ir–C": [2.094, 2.098]}, "sum_of_those_bonds'_orders": 1.2, "ligand's_intrinsic_charge_e": -0.26}, {"ligand": "C2H4", "count": 1, "binds": "by 2 of its 2 possible donor atoms", "distances_Å": {"Ir–C": [2.101, 2.108]}, "sum_of_those_bonds'_orders": 1.17, "ligand's_intrinsic_charge_e": -0.27}], "angles_degrees": {"C2H4–Ir–C2H4": [93], "C2H4–Ir–Cp": [133]}, "centre's_charge_e": {"intrinsic": 0.87, "Bader": 0.6}, "dipole_moment_D": 1.59, "highest_filled_level_eV": -5.93, "orbital_gap_eV": 5.77, "zero_point_energy_kJ_per_mol": 509.7, "entropy_at_298_K_J_per_mol_K": 421, "strongest_harmonic_infrared_bands_[cm⁻¹,km/mol]": [[822, 43], [1214, 33], [3116, 65], [3126, 48], [3209, 60]], "atoms_Å": "Ir 0.000 0.000 0.000; C 2.001 0.464 0.847; C 1.116 1.491 1.262; C 0.096 0.903 2.069; C 0.341 -0.487 2.167; C 1.501 -0.771 1.381; H 2.890 0.589 0.251; H 1.198 2.538 1.015; H -0.727 1.432 2.522; H -0.245 -1.201 2.722; H 1.960 -1.741 1.264; C -0.740 -1.750 -0.880; C 0.437 -1.325 -1.567; H -1.702 -1.642 -1.371; H -0.692 -2.609 -0.217; H 0.356 -0.909 -2.565; H 1.369 -1.855 -1.398; C -0.807 1.264 -1.472; C -1.827 0.897 -0.546; H -0.826 0.835 -2.468; H -0.392 2.266 -1.444; H -2.157 1.622 0.192; H -2.607 0.208 -0.849"}}, {"species": "Ir(C2H4)2", "name": "bis(ethylene)iridium", "formula": "C4H8Ir", "spin": "doublet", "⟨S²⟩_in_ωB97M-V": 0.757, "starts_relaxed": {"by the learned potential": 32, "by DFT, until clearly higher": 2}, "in_PBE0-D3(BJ)": {"bonds_to_the_centre": [{"ligand": "C2H4", "count": 2, "binds": "by 2 of its 2 possible donor atoms", "distances_Å": {"Ir–C": [2.107, 2.108]}, "sum_of_those_bonds'_orders": 1.17, "ligand's_intrinsic_charge_e": -0.2}], "angles_degrees": {"C2H4–Ir–C2H4": [180]}, "centre's_charge_e": {"intrinsic": 0.39, "Bader": 0.28}, "centre's_intrinsic_spin_population": 1.07, "dipole_moment_D": 0.01, "highest_filled_level_eV": -5.71, "orbital_gap_eV": 3.22, "zero_point_energy_kJ_per_mol": 280.6, "entropy_at_298_K_J_per_mol_K": 338, "strongest_harmonic_infrared_bands_[cm⁻¹,km/mol]": [[430, 32], [969, 14], [1255, 56], [1441, 12], [1532, 20]], "atoms_Å": "Ir 0.000 0.000 0.000; C -0.704 1.294 1.506; C 0.026 0.254 2.092; H -1.790 1.285 1.516; H -0.265 2.279 1.379; H -0.479 -0.583 2.565; H 1.046 0.413 2.430; C -0.250 -1.159 -1.742; C 0.920 -0.398 -1.855; H -0.205 -2.213 -1.486; H -1.159 -0.859 -2.254; H 0.939 0.506 -2.455; H 1.894 -0.849 -1.690"}}, {"species": "Cp", "name": "cyclopentadienyl radical", "formula": "C5H5", "smiles": "[CH]1C=CC=C1", "spin": "doublet", "⟨S²⟩_in_ωB97M-V": 0.767}], "notes_on_the_results": {"doubts": ["The reaction energy by ωB97M(2) lies 47 kJ/mol outside the range of ωB97M-V, PBE0-D3(BJ) and r²SCAN-D4. Either side may be wrong, as where one determinant describes a species badly."]}, "run_times": ["search over shapes, conformers and spins, with the learned potential OrbMol-v2, 3 runs (10 to 23 atoms): 20 to 195 s each on 4 vCPUs (AMD EPYC).", "PBE0-D3(BJ) relaxations and vibrations, in the DFT code (23 atoms): 274 s on 16 vCPUs (AMD EPYC).", "single points in four functionals, with PBE0's charges and bond orders, in the DFT code (23 atoms): 140 s on 16 vCPUs (AMD EPYC).", "PBE0-D3(BJ) relaxations and vibrations, in the DFT code (13 atoms): 296 s on 8 vCPUs (AMD EPYC).", "single points in four functionals, with PBE0's charges and bond orders, in the DFT code (13 atoms): 236 s on 8 vCPUs (AMD EPYC).", "PBE0-D3(BJ) relaxations and vibrations, in the DFT code (10 atoms): 28 s on 4 vCPUs (AMD EPYC).", "single points in four functionals, with PBE0's charges and bond orders, in the DFT code (10 atoms): 54 s on 4 vCPUs (AMD EPYC).", "PBE0 single points without and with spin–orbit coupling, in the DFT code (23 atoms): 19 s on 8 vCPUs (AMD EPYC).", "CCSD(T) in a triple-zeta basis, and MP2 in a quadruple-zeta one, in the DFT code (23 atoms): 29 s on one H200.", "PBE0 single points without and with spin–orbit coupling, in the DFT code, 2 runs (10 to 13 atoms): 14 to 52 s each on 4 vCPUs (AMD EPYC).", "CCSD(T) in a triple-zeta basis, and MP2 in a quadruple-zeta one, in the DFT code (13 atoms): 927 s on 16 vCPUs (AMD EPYC).", "CCSD(T) in a triple-zeta basis, and MP2 in a quadruple-zeta one, in the DFT code (10 atoms): 66 s on 8 vCPUs (AMD EPYC).", "PBE0-D3(BJ) single points of the two unrelaxed fragments, in the DFT code (13 atoms): 14 s on 8 vCPUs (AMD EPYC)."]}